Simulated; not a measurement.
{"formula": "YCo2GeP", "space_group": "I4mm", "property": "band gap", "method": {"name": "HSE06, without phonons or spin–orbit coupling", "program": "dft", "known_error": "In our tests HSE06 closed several narrow gaps, of up to 0.3 eV, and an optical one of 0.75 eV. A zero can also be false where the real crystal has a lower symmetry."}, "notes": ["The run keeps the crystal's symmetry, so it could miss a gap that needs orbitals or charges to order.", "The remaining notes are on the crystal's structure and ground state.", "r²SCAN can give a metal moments that are too large, or that the real one lacks, and can choose the wrong order."], "structure": {"cell": {"a": 3.923, "c": 9.569}, "sites": [["Y", "2a", 0, 0, 0], ["Co", "4b", 0, 0.5, 0.2396], ["Ge", "2a", 0, 0, 0.3702], ["P", "2a", 0, 0, 0.6334]], "relaxed_in": "r²SCAN", "starting_structure": "a calculated one from the Open Quantum Materials Database"}, "values": {"band_gap_eV": 0.0, "sizes_of_the_largest_moments_within_atomic_spheres_μB": {"Co": 1.01}}, "ground_state": {"method": "r²SCAN", "program": "dft", "energy_above_hull_meV_per_atom": 0, "band_gap_eV": 0.0, "magnetic_order": "ferromagnetic"}, "notes_on_the_results": {"notes": ["Neither spin has a gap at the Fermi level in HSE06."]}, "run_times": {"this_property": ["HSE06 single point with band energies (5 atoms, 243 k-points, bands at 10 k-points, spin-polarised): 40 s on 16 vCPUs (AMD EPYC).", "HSE06 single point (5 atoms, 243 k-points, spin-polarised): 23 s on 16 vCPUs (AMD EPYC).", "Together these used 17 vCPU-minutes."]}}